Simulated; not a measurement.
{"formula": "IrBr3", "space_group": "C2/m", "property": "infrared spectrum", "method": {"name": "r²SCAN+rVV10, from the harmonic vibrations at Γ and the Born charges, with the response to a field in r²SCAN", "program": "dft", "known_error": "In our tests of r²SCAN on 200 measured infrared and Raman lines of 41 crystals, half of the frequencies were within 1.6% and nine in ten within 7%, soft ones worst, but no intensity was compared with a measurement."}, "notes": ["By symmetry, the optical modes are 6Ag + 6Bg, seen in Raman spectra alone; and 4Au + 5Bu, seen in infrared spectra alone.", "Only a few kinds of bond are examined in naming a mode's motion, so it may also stretch others.", "The lines are at their harmonic, transverse frequencies. Stability away from Γ wasn't calculated. Intensities are areas, averaged over directions and for a mole of the formula as it's written. A relative one has the largest as 100, and is null where symmetry forbids the line. Brackets give the direction of the field that is absorbed. Only the main shares of the kinetic energy are given.", "The values leave out spin–orbit coupling.", "The remaining notes are on the crystal's structure and ground state.", "In our tests on compounds of Rh, Ir, Pd, Pt or Au with oxygen or a halogen, the gap in r²SCAN+rVV10 was typically 30 to 50% narrower than HSE06's, which may itself be too wide."], "caution": "Some of these results are doubtful; see the notes after them.", "values": {"infrared_active_lines": 9, "strongest_line_cm-1": 224, "its_intensity_km_per_mol": 31.0, "total_intensity_km_per_mol": 81.0, "highest_polar_longitudinal_frequency_cm-1": 230, "lines": [{"frequency_cm-1": 81, "symmetry": "Bg", "relative_intensity": null, "raman_active": true, "kinetic_energy": "Br 100%"}, {"frequency_cm-1": 82, "symmetry": "Bu (⊥ b)", "relative_intensity": 8, "raman_active": false, "kinetic_energy": "Br 96%"}, {"frequency_cm-1": 84, "symmetry": "Ag", "relative_intensity": null, "raman_active": true, "kinetic_energy": "Br 100%"}, {"frequency_cm-1": 101, "symmetry": "Bg", "relative_intensity": null, "raman_active": true, "kinetic_energy": "Ir 56%, Br 44%"}, {"frequency_cm-1": 111, "symmetry": "Bu (⊥ b)", "relative_intensity": 16, "raman_active": false, "kinetic_energy": "Br 95%"}, {"frequency_cm-1": 114, "symmetry": "Au (∥ b)", "relative_intensity": 14, "raman_active": false, "kinetic_energy": "Br 95%"}, {"frequency_cm-1": 120, "symmetry": "Ag", "relative_intensity": null, "raman_active": true, "kinetic_energy": "Br 100%"}, {"frequency_cm-1": 139, "symmetry": "Ag", "relative_intensity": null, "raman_active": true, "kinetic_energy": "Ir 52%, Br 48%"}, {"frequency_cm-1": 139, "symmetry": "Bg", "relative_intensity": null, "raman_active": true, "kinetic_energy": "Ir 53%, Br 47%"}, {"frequency_cm-1": 188, "symmetry": "Bu (⊥ b)", "relative_intensity": 6, "raman_active": false, "kinetic_energy": "Br 98%"}, {"frequency_cm-1": 189, "symmetry": "Bg", "relative_intensity": null, "raman_active": true, "kinetic_energy": "Br 100%", "motion": "stretches Ir–Br"}, {"frequency_cm-1": 189, "symmetry": "Au (∥ b)", "relative_intensity": 3, "raman_active": false, "kinetic_energy": "Br 98%"}, {"frequency_cm-1": 189, "symmetry": "Ag", "relative_intensity": null, "raman_active": true, "kinetic_energy": "Br 100%", "motion": "stretches Ir–Br"}, {"frequency_cm-1": 208, "symmetry": "Au (∥ b)", "relative_intensity": 0, "raman_active": false, "kinetic_energy": "Br 100%", "motion": "stretches Ir–Br"}, {"frequency_cm-1": 212, "symmetry": "Ag", "relative_intensity": null, "raman_active": true, "kinetic_energy": "Br 81%, Ir 19%", "motion": "stretches Ir–Br"}, {"frequency_cm-1": 213, "symmetry": "Bg", "relative_intensity": null, "raman_active": true, "kinetic_energy": "Br 54%, Ir 46%", "motion": "stretches Ir–Br"}, {"frequency_cm-1": 215, "symmetry": "Bg", "relative_intensity": null, "raman_active": true, "kinetic_energy": "Br 56%, Ir 44%", "motion": "stretches Ir–Br"}, {"frequency_cm-1": 216, "symmetry": "Ag", "relative_intensity": null, "raman_active": true, "kinetic_energy": "Br 71%, Ir 29%", "motion": "stretches Ir–Br"}, {"frequency_cm-1": 223, "symmetry": "Bu (⊥ b)", "relative_intensity": 15, "raman_active": false, "kinetic_energy": "Ir 52%, Br 48%", "motion": "stretches Ir–Br"}, {"frequency_cm-1": 224, "symmetry": "Bu (⊥ b)", "relative_intensity": 100, "raman_active": false, "kinetic_energy": "Br 52%, Ir 48%", "motion": "stretches Ir–Br"}, {"frequency_cm-1": 225, "symmetry": "Au (∥ b)", "relative_intensity": 99, "raman_active": false, "kinetic_energy": "Br 52%, Ir 48%", "motion": "stretches Ir–Br"}]}, "structure": {"cell": {"a": 6.35, "b": 11.003, "c": 6.318, "beta": 108.43}, "sites": [["Ir", "4g", 0, 0.1666, 0], ["Br", "4i", 0.2229, 0, 0.2334], ["Br", "8j", 0.2473, 0.3252, 0.2315]], "relaxed_in": "r²SCAN+rVV10", "starting_structure": "a calculated one from the Materials Project"}, "ground_state": {"method": "r²SCAN+rVV10", "program": "dft", "energy_above_hull_meV_per_atom": 0, "magnetic_order": "none"}, "notes_on_the_results": {"notes": ["The second strongest line, at 225 cm⁻¹, is 99% as strong as the strongest, so a small error could make them change places.", "The Born charges, as means over directions and each element's atoms, are 1.23 for Ir and −0.41 for Br. A line's dipole needn't follow from the mean Born charges, since their principal values run from 0.55 to 1.59 for Ir and from −0.94 to 0.36 for Br."]}, "run_times": {"this_property": ["r²SCAN+rVV10 finite-difference Γ-point phonons with their ground state (8 atoms, 80 k-points): 30 s on 16 vCPUs (AMD EPYC).", "r²SCAN DFPT permittivity and Born charges with their ground state (8 atoms, 80 k-points, further k-points of its own for the field's response): 17 s on 16 vCPUs (AMD EPYC).", "Together these used 13 vCPU-minutes."]}}